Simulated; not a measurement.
{"formula": "Ca2Cu", "space_group": "Pnma", "property": "plasma frequency and Fermi velocity", "method": {"name": "r²SCAN", "program": "The DFT code and BoltzTraP2 26.3.1", "known_error": "In our tests on 28 metals, its plasma frequencies missed the measured ones by 13% in the median and were mostly too high, most of all in the magnets Fe and FeSn, at 1.7 and 2.6 times the measured."}, "notes": ["BoltzTraP2 interpolated the bands from 1920 irreducible k-points. The sums over the Fermi surface are at 300 K, without spin–orbit coupling. The plasma frequency is Drude's, unscreened. All electrons are taken to have one mean free path λ, which isn't calculated. Correlations that make electrons heavier are left out.", "The remaining notes are on the crystal's structure and ground state.", "A crystal with this formula and space group has been made, but this one began from another, predicted structure, and needn't have the same arrangement of atoms."], "caution": "The crystal's structure or ground state is in some doubt; see the notes after the results.", "structure": {"cell": {"a": 7.92, "b": 4.539, "c": 9.414}, "sites": [["Ca", "4c", 0.0218, 0.25, 0.1691], ["Ca", "4c", 0.1491, 0.25, 0.568], ["Cu", "4c", 0.2604, 0.25, 0.876]], "relaxed_in": "r²SCAN", "starting_structure": "a calculated one from the Alexandria database"}, "values": {"plasma_frequency_eV": 3.08, "rms_fermi_velocity_1e5_m_per_s": 3.74, "resistivity_times_mean_free_path_1e-16_ohm_m2": 20.9, "lowest_plasma_frequency_eV": 2.71, "highest_plasma_frequency_eV": 3.32, "resistivity_times_mean_free_path_along_best_axis_1e-16_ohm_m2": 19.3, "resistivity_times_mean_free_path_along_worst_axis_1e-16_ohm_m2": 24.1}, "ground_state": {"method": "r²SCAN", "program": "dft", "energy_above_hull_meV_per_atom": 70, "magnetic_order": "none"}, "notes_on_the_results": {"notes": ["The plasma frequency is 3.32 eV along b, 3.16 along c and 2.71 along a, with a root mean square of 3.08. On their own k-mesh, these sums have 0.73 states per eV and atom at the Fermi level.", "The resistivity times λ is 19.3 × 10⁻¹⁶ Ω m² along b, 20.0 along c and 24.1 along a, with a harmonic mean of 20.9.", "The remaining notes are on the crystal's structure and ground state.", "The crystal lies 70 meV per atom above another structure of this formula, one from the Materials Project in space group Pnma too but with its atoms arranged differently."]}, "run_times": {"this_property": ["r²SCAN single point with band energies, 10 runs (12 atoms, 144 k-points): from 16 s (bands at 54 k-points) to 86 s (bands at 320 k-points) on 16 vCPUs, summing to 5.6 min.", "BoltzTraP2, band interpolation and Boltzmann transport, 5 runs (12 atoms): from 5 s (7 bands, 54 irreducible k-points) to 34 s (8 bands, 1,920 irreducible k-points) on 4 vCPUs (AMD EPYC), summing to 57 s.", "Together these used 94 vCPU-minutes."]}}